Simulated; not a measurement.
{"subject": "A step of wet etching: the Ge–Si bond of GeH₃–SiH₃, attacked in water by peracetic acid with HF, as an oxidant, with 3 further water molecules", "context": "The cluster is a free molecule that stands for one site of SiGe, with no lattice to hold it. The etchant is met in mixtures of HF, H₂O₂ and acetic acid. Clusters and etchants are crossed systematically, so this needn't be a workable etch, and one step's rate isn't a film's etch rate.", "cluster_smiles": "[GeH3:1][SiH3:2]", "etchant_smiles": "[OH:3][O:4]C(C)=O.F", "numbered_atoms": "1 is the centre, 2 leaves it, and 3 or an atom like it attacks, and parts from 4. Protons on N, O, S and halogens are free to move, so the names are of the starting forms.", "total_charge": 0, "method": {"search": "A learned potential (OrbMol-v2), with a correction for the solvent that we fitted to DFT, searched at random for the complexes, intermediates and saddles, with protons passing directly or by way of the other molecules. It kept only paths on which the named etchant breaks the named bond, though a water may bind the centre too, and which leave the cluster's other bonds whole. So an attack by another of the molecules, on another bond or on a capping group may be faster. Most of that search ran on a quicker network that we taught to copy the potential, which then refined the lowest. All structures are closed shells, so no path by way of radicals, or of the solid's own electrons and holes, was searched.", "structures_and_vibrations": "B3LYP-D4 in PySCF, in a C-PCM continuum of water with SMD's radii (but at least 2 Å for metals), then converged the lowest candidates, followed each saddle downhill to both its ends by relaxations in short steps, and gave the vibrations, by differences of its forces. Its basis is def2-SVP on H to F, and def2-TZVP on heavier atoms without the main groups' f functions, with diffuse functions on N, chalcogens and halogens. Every structure, vibration and energy here is from DFT or beyond. ", "energies": "Final energies are single points by PySCF, in the def2-TZVPD basis with density fitting, in SMD's continuum of water at 25 °C, with SMD18's radii for Br and I and at least 2 Å for each metal. Elements past Kr have def2's scalar-relativistic core potentials, and there is no other relativity, no spin–orbit coupling and no counterpoise correction. The second continuum is C-PCM, with 1.2 times the van der Waals radii (1.32 Å for H, and at least 2.4 Å for metals) and no surface tensions. The values in a vacuum are on the same structures. There most ions with two or more negative charges don't bind their last electrons, which only the basis holds in. CCSD(T) is a composite estimate of its basis limit in a vacuum, with ωB97M-V's solvation energy added: Hartree–Fock in quadruple zeta, MP2's correlation extrapolated from triple and quadruple zeta (both by PySCF), and Psi4's DLPNO-CCSD(T) less its local MP2 in triple zeta, with its normal cut-offs, but for a tight one on pairs and looser ones on triples. The bases are jun-cc-pV(n+d)Z for H, B to F and Al to Cl, cc-pwCVnZ for the d block, and aug-cc-pwCVnZ less its highest diffuse shell for the heavier p block, with core potentials from Cu on. The d block's outer cores and the heavier p block's d shells are correlated, and other cores are frozen. On 14 small reactions of ours, the local approximation was 0.014 eV (0.6% of their mean size) from canonical CCSD(T) on average, and at most 0.04 eV (3%), and bound every complex a little too weakly.", "charges_and_bond_orders": "Charges, Wiberg's bond orders (both in intrinsic atomic orbitals) and frontier levels are ωB97M-V's in SMD. Atoms are numbered by their lines in that point's own structure, and angles are in degrees.", "free_energies": "A free energy adds to each method's energy the zero-point and thermal terms of a rigid rotor and harmonic oscillator, with Grimme's free-rotor entropy for soft modes, at 1 mol/L. Each state is the lowest arrangement that was found for it, with no symmetry number or entropy of conformers, so values are for one bond. Changes of conformer and of hydrogen bonds, the moves of protons away from an intermediate's centre or within the reactants' and products' complexes, and a metal's uptake of water are all taken to be fast.", "barriers_and_rates": "The barrier is the largest rise in free energy along the path, from the separate reactants, their complex, or any intermediate that is reached before that rise's top. B3LYP-D4, with estimated thermal terms, judges which minima off the path are so reached. But where such a minimum seemed deep enough to raise the barrier, and its way in lay within about 30 kJ/mol of that top, ωB97M-V at 25 °C settles it for all methods. Every method's barrier is along the path that is lowest by ωB97M-V, which needn't be its own lowest. Rates are Eyring's, with no tunnelling or recrossing. The continuum is that of pure water at 25 °C at every temperature, which is a rough stand-in for a hot or concentrated bath, and its own entropy is counted in the energy. Bringing molecules together costs a gas's entropy here, so a barrier from the separate reactants probably grows too fast with temperature, by roughly 15 kJ/mol in 100 K, and these rates give no reliable activation energy."}, "known_errors": "These calculations missed their check against measurements, in every method. On 31 measured rates of molecules in water, ωB97M-V's barriers are 13 kJ/mol (17%) off on average, which is over a hundredfold in rate. It orders 49 of 53 clearly different pairs of molecules' rates rightly, but its differences are about as far off as the measured ones are large. Against 19 etch rates of Si, Ge and their compounds, each taken as one site's barrier, it's 27 kJ/mol (30%) off, and orders only 16 of 21 clear pairs rightly, so it doesn't predict selectivities. Its 22 activation energies are 30 kJ/mol (51%) too low on average. No molecule tested an oxidation, fluoride's attack on Si, or any bond of Si or Ge but Si–O, and nothing tested HfO₂, ZrO₂, a low-k film or any III–V compound but AlN. For bonds of Ge, ωB97M-V rightly makes SiGe slower than Si in TMAH, but with a barrier 40 kJ/mol (46%) too high. That of Ge in H₂O₂ is 57 (83%) too high, which wrongly makes it slower than Si there, though it really etches far faster. In our oxidations by peroxides, ωB97M-V is on average 14 kJ/mol (about 12% of the barrier) above CCSD(T) at 100 highest saddles whose O–O is over 1.7 Å, by up to 49, but on average level with it at 292 shorter ones. So a barrier with a long O–O is probably too high, and its choice between two mechanisms with unlike O–O lengths is unreliable. The products' complex is the lowest oxidised form that was found, which may lie further steps beyond the last saddle. In our own tests, three new searches in place of the one, with an earlier and less thorough way of following them up, moved 102 barriers by 4 kJ/mol (6%) on average, 13 of them by over 10, and by at most 26. Converging and vibrating the structures again in a triple-zeta basis on every atom moved 21 smaller cases' barriers by 1.2 kJ/mol (1.4%) on average, and by at most 4. The forces leave out the grid's response. Adding it, on a finer grid, moved 34 structures' free energies by 0.3 kJ/mol on average (0.4% of a typical barrier), and by at most 3.", "separate_reactants": {"about": "The zero of every level is the cluster alone at 1 mol/L, and the etchant together with its waters at 1 mol/L, each in the continuum. That leaves out the coming together of C₂H₄O₃ and HF from a dilute bath, whose free energy is +7 kJ/mol by ωB97M-V at 1 mol/L, from three waters round each.", "cluster": {"centre": "Ge2", "centre's_charge": 0.23, "centre's_neighbours": [{"atoms": "Ge2–Si1", "group": "SiH₃, which leaves", "length_ang": 2.39, "bond_order": 1.01, "charge": 0.43}, {"atoms": "Ge2–H6", "group": "H", "length_ang": 1.542, "bond_order": 0.97, "charge": -0.09, "angle_from_the_leaving_atom": 111}, {"atoms": "Ge2–H7", "group": "H", "length_ang": 1.542, "bond_order": 0.97, "charge": -0.09, "angle_from_the_leaving_atom": 111}, {"atoms": "Ge2–H8", "group": "H", "length_ang": 1.542, "bond_order": 0.97, "charge": -0.09, "angle_from_the_leaving_atom": 111}], "highest_filled_eV": -10.049, "lowest_empty_eV": 1.314}, "etchant_with_its_waters": {"molecules": "C₂H₄O₃ + HF + 3 H₂O", "highest_filled_eV": -11.069}}, "mechanism": "oxidation in one step", "lowest_path_found": [{"point": "the reactants' complex", "molecules": "C₂H₄O₃ + GeSiH₆ + HF + 3 H₂O", "free_energy_at_25_C_kJ_per_mol": {"ωB97M-V": 27.3, "PBE0-D3(BJ)": 25.7, "r²SCAN-D4": 28.1, "LC-ωPBE-D3(BJ)": 25.2, "ωB97M-V in C-PCM": 35.2}, "energy_without_thermal_terms_by_ωB97M-V_kJ_per_mol": -21.5, "centre": "Ge1", "centre's_charge": 0.22, "centre's_neighbours": [{"atoms": "Ge1–Si2", "group": "SiH₃, which leaves", "length_ang": 2.389, "bond_order": 1.01, "charge": 0.43}, {"atoms": "Ge1–H12", "group": "H", "length_ang": 1.538, "bond_order": 0.97, "charge": -0.09, "angle_from_the_leaving_atom": 112}, {"atoms": "Ge1–H13", "group": "H", "length_ang": 1.545, "bond_order": 0.97, "charge": -0.09, "angle_from_the_leaving_atom": 110}, {"atoms": "Ge1–H14", "group": "H", "length_ang": 1.543, "bond_order": 0.97, "charge": -0.08, "angle_from_the_leaving_atom": 110}]}, {"point": "saddle 1", "what": "Between the two ends of its descents, Ge1–O3 forms, Si2–O3 forms, Ge1–Si2 breaks, O3–O4 breaks and H18 moves from O3 to F8.", "unstable_mode_per_cm": "549i", "that_mode_mostly_changes": ["O3–O4", "Ge1–O3", "Si2–O3"], "free_energy_at_25_C_kJ_per_mol": {"ωB97M-V": 120.3, "PBE0-D3(BJ)": 104.1, "r²SCAN-D4": 74.6, "LC-ωPBE-D3(BJ)": 138.0, "ωB97M-V in C-PCM": 132.5}, "energy_without_thermal_terms_by_ωB97M-V_kJ_per_mol": 72.5, "centre": "Ge1", "centre's_charge": 0.18, "centre's_neighbours": [{"atoms": "Ge1–Si2", "group": "SiH₃(O), which leaves", "length_ang": 2.494, "bond_order": 0.75, "charge": 0.64}, {"atoms": "Ge1–O3", "group": "O(O)(Si)", "length_ang": 2.669, "bond_order": 0.15, "charge": -0.5, "hydrogen_bonds_accepted": 1, "angle_from_the_leaving_atom": 42}, {"atoms": "Ge1–H12", "group": "H", "length_ang": 1.545, "bond_order": 0.95, "charge": -0.1, "angle_from_the_leaving_atom": 126}, {"atoms": "Ge1–H13", "group": "H", "length_ang": 1.55, "bond_order": 0.96, "charge": -0.1, "angle_from_the_leaving_atom": 105}, {"atoms": "Ge1–H14", "group": "H", "length_ang": 1.549, "bond_order": 0.96, "charge": -0.09, "angle_from_the_leaving_atom": 103}], "other_changing_bonds": [{"atoms": "Si2–O3", "length_ang": 1.871, "bond_order": 0.39}, {"atoms": "O3–O4", "length_ang": 1.63, "bond_order": 0.75}, {"atoms": "O3–H18", "length_ang": 1.365, "bond_order": 0.28}, {"atoms": "F8–H18", "length_ang": 1.041, "bond_order": 0.53}]}, {"point": "the products' complex", "molecules": "C₂H₄O₂ + GeSiH₆O + HF + 3 H₂O", "free_energy_at_25_C_kJ_per_mol": {"ωB97M-V": -413.2, "PBE0-D3(BJ)": -396.5, "r²SCAN-D4": -398.4, "LC-ωPBE-D3(BJ)": -412.5, "ωB97M-V in C-PCM": -405.6}, "energy_without_thermal_terms_by_ωB97M-V_kJ_per_mol": -466.1, "centre": "Ge1", "centre's_charge": 0.82, "centre's_neighbours": [{"atoms": "Ge1–Si2", "group": "SiH₃(O), which leaves", "length_ang": 3.195, "bond_order": 0, "charge": 1.01}, {"atoms": "Ge1–O3", "group": "O(Si)", "length_ang": 1.836, "bond_order": 0.68, "charge": -0.96, "hydrogen_bonds_accepted": 1}, {"atoms": "Ge1–H12", "group": "H", "length_ang": 1.536, "bond_order": 0.94, "charge": -0.1}, {"atoms": "Ge1–H13", "group": "H", "length_ang": 1.529, "bond_order": 0.95, "charge": -0.09}, {"atoms": "Ge1–H14", "group": "H", "length_ang": 1.533, "bond_order": 0.94, "charge": -0.1}]}], "barrier": {"at_25_C_kJ_per_mol": {"ωB97M-V": 120.3, "PBE0-D3(BJ)": 104.1, "r²SCAN-D4": 74.6, "LC-ωPBE-D3(BJ)": 138.0, "ωB97M-V in C-PCM": 132.5}, "range_over_the_methods_kJ_per_mol": 63.4, "that_range_as_percent_of_ωB97M-V's_barrier": 53, "by_ωB97M-V_it_runs": "from the separate reactants to saddle 1", "its_parts_by_ωB97M-V_kJ_per_mol": {"energy_in_a_vacuum": 114.4, "the_continuum": -41.9, "zero_point_energy": -1.2, "thermal_enthalpy": 0.7, "minus_T_times_entropy": 48.3}, "the_same_rise_by_the_structures'_B3LYP-D4_kJ_per_mol": 107.5}, "rates": [{"celsius": 25, "barrier_by_ωB97M-V_kJ_per_mol": 120.3, "log10_of_the_rate_per_second_with_1_mol_per_L_of_etchant_with_its_parts_together": {"ωB97M-V": -8.3, "PBE0-D3(BJ)": -5.4, "r²SCAN-D4": -0.3, "LC-ωPBE-D3(BJ)": -11.4, "ωB97M-V in C-PCM": -10.4}}, {"celsius": 80, "barrier_by_ωB97M-V_kJ_per_mol": 129.8, "log10_of_the_rate_per_second_with_1_mol_per_L_of_etchant_with_its_parts_together": {"ωB97M-V": -6.3, "PBE0-D3(BJ)": -3.9, "r²SCAN-D4": 0.4, "LC-ωPBE-D3(BJ)": -9.0, "ωB97M-V in C-PCM": -8.1}}], "net_reaction": {"about": "That bond's reaction with the neutral reagent, between separate molecules in the continuum with no explicit water, each at 1 mol/L but for water, which is pure. The path's own products may differ from these, as by taking up water. Against eight measured equilibria, ωB97M-V's net reactions are 28 kJ/mol (109%) too favourable for the four in which HF replaces a borate's OH, and 6 (47%) off on average for the rest.", "smiles": "CC(=O)OO + [SiH3][GeH3] >> CC(=O)O + [SiH3][O][GeH3]", "free_energy_at_25_C_kJ_per_mol": {"ωB97M-V": -430.6, "PBE0-D3(BJ)": -406.8, "r²SCAN-D4": -410.4, "LC-ωPBE-D3(BJ)": -424.8, "CCSD(T)": -434.7, "ωB97M-V in C-PCM": -425.8}, "energy_without_thermal_terms_by_ωB97M-V_kJ_per_mol": -435.8}, "starts_in_the_search": 7251, "series": ["Ge–SiH₃, with H or SiH₃ on the centre, in which what changes is the number of SiH₃ groups on the centre", "Ge–SiH₃, with H or OH on the centre, in which what changes is the number of OH groups on the centre", "Ge–SiH₃, with H or F on the centre, in which what changes is the number of F groups on the centre", "MH₃–M′H₃, in which what changes is the elements M and M′", "GeH₃–SiH₃ with each etchant"], "structures_ang": {"the separate cluster": ["Si -0.064 -1.006 -0.659", "Ge 0.063 0.990 0.649", "H -1.444 -1.201 -1.174", "H 0.865 -0.924 -1.816", "H 0.305 -2.189 0.162", "H -0.323 2.220 -0.197", "H 1.495 1.201 1.182", "H -0.896 0.911 1.854"], "the reactants' complex": ["Ge 1.974 1.860 -1.553", "Si -0.209 2.059 -2.501", "O 0.789 -0.980 1.491", "O 0.450 0.307 2.001", "C -0.548 0.922 1.326", "C -0.736 2.319 1.829", "O -1.178 0.402 0.428", "F -1.903 -3.684 0.267", "O -0.961 -2.575 2.561", "O 1.571 -1.911 -1.094", "O -1.135 -1.890 -1.104", "H 1.935 1.450 -0.071", "H 2.789 0.795 -2.320", "H 2.729 3.203 -1.661", "H -0.842 0.728 -2.664", "H -1.078 2.914 -1.654", "H -0.100 2.691 -3.843", "H -1.562 -2.907 -0.356", "H -1.812 2.527 1.909", "H -0.307 3.000 1.076", "H -0.235 2.483 2.791", "H -1.342 -3.076 1.805", "H -0.572 -3.244 3.146", "H 0.121 -1.605 1.941", "H 1.515 -1.427 -0.246", "H 1.998 -1.292 -1.708", "H -1.190 -1.082 -0.542", "H -0.159 -1.989 -1.254"], "saddle 1": ["Ge 3.355 0.531 0.279", "Si 2.382 -0.404 -1.818", "O 0.973 -0.304 -0.591", "O -0.502 -0.716 -1.148", "C -1.295 0.328 -1.274", "C -2.593 -0.037 -1.951", "O -1.022 1.469 -0.914", "F 0.817 -1.801 1.283", "O -0.863 -0.259 2.548", "O -3.174 -0.679 1.510", "O -0.120 1.963 1.613", "H 2.617 0.706 1.625", "H 4.614 -0.329 0.559", "H 3.847 1.934 -0.155", "H 3.793 -0.249 -2.399", "H 2.215 -1.867 -2.052", "H 1.649 0.445 -2.799", "H 0.934 -1.171 0.463", "H -2.486 0.197 -3.023", "H -3.401 0.580 -1.535", "H -2.825 -1.104 -1.846", "H -3.105 -1.223 0.708", "H -0.231 -0.920 2.148", "H -0.554 0.680 2.197", "H -1.788 -0.449 2.146", "H -3.777 -1.166 2.095", "H -0.311 1.838 0.652", "H 0.849 2.007 1.677"], "the products' complex": ["Ge -0.236 -0.422 -2.634", "Si -1.925 1.779 -1.049", "O -1.244 0.292 -1.276", "O 0.736 1.304 1.446", "C 1.540 1.144 0.529", "C 2.067 2.270 -0.311", "O 2.024 -0.035 0.192", "F -0.577 -3.446 0.424", "O -1.982 -1.548 0.570", "O 1.446 -2.129 1.642", "O -1.079 -0.282 2.741", "H -1.202 -0.637 -3.808", "H 0.297 -1.728 -2.043", "H 0.855 0.609 -2.947", "H -0.910 2.850 -1.199", "H -2.492 1.803 0.318", "H -3.008 2.012 -2.039", "H -1.728 -0.908 -0.144", "H 1.813 2.083 -1.366", "H 3.165 2.299 -0.236", "H 1.640 3.226 0.013", "H 0.763 -2.688 1.204", "H -1.233 -2.592 0.466", "H -1.704 -1.095 1.419", "H 1.712 -0.796 0.788", "H 2.247 -2.674 1.664", "H -0.349 0.229 2.316", "H -0.634 -0.919 3.320"]}, "run_times": ["search by a learned potential (OrbMol-v2) plus a model of solvation (28 atoms): 648 s on 32 vCPUs (Intel Xeon).", "convergence of saddles, with the descents to their ends, by B3LYP-D4 in C-PCM water, in PySCF (28 atoms): 1,130 s on 8 vCPUs (AMD EPYC).", "relaxation of the lowest candidates by B3LYP-D4 in C-PCM water, in PySCF, 2 runs (28 atoms): 423 to 899 s each on 8 vCPUs (AMD EPYC).", "vibrations by B3LYP-D4 in C-PCM water, in PySCF, 4 runs (20 to 28 atoms): 291 to 1,224 s each on 16 vCPUs (AMD EPYC).", "search by a learned potential (OrbMol-v2) plus a model of solvation, 4 runs (8 to 9 atoms): 20 to 279 s each on 4 vCPUs (AMD EPYC).", "relaxation of the lowest candidates by B3LYP-D4 in C-PCM water, in PySCF, 5 runs (8 to 20 atoms): 14 to 468 s each on 4 vCPUs (AMD EPYC).", "vibrations by B3LYP-D4 in C-PCM water, in PySCF, 4 runs (8 to 9 atoms): 50 to 80 s each on 4 vCPUs (AMD EPYC).", "search by a learned potential (OrbMol-v2) plus a model of solvation (20 atoms): 1,059 s on 16 vCPUs (AMD EPYC).", "def2-TZVPD single points in PySCF, in four functionals in SMD water, and in ωB97M-V also in C-PCM and a vacuum, 8 runs (8 to 28 atoms): 44 to 1,704 s each on 4 vCPUs (AMD EPYC, Intel Xeon)."]}